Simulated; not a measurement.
{"formula": "Cs3CaV2O8", "space_group": "C2/m", "property": "orbital make-up of the electronic states", "method": {"name": "r²SCAN, with Löwdin's projections of the states", "program": "our DFT code", "known_error": "In our tests on 61 crystals, our DFT code and VASP agreed within 0.05 eV on a centre and 1 point on a share nine times in ten, but another choice of orbitals often changes a share by 10 to 60% of itself, and typically moves a centre by 0.1 eV, or by 0.3 for an early metal's d and 0.7 for a metal's p."}, "notes": ["Our DFT code projects the states on free atoms' orbitals, made orthogonal by Löwdin's method, and our own script averages over energy, so counts and shares are approximate.", "A shell's centre is the mean energy of the middle 80% of its filled states, over all its element's atoms, and its marks are the means around their 10% and 90% points. Its count includes its share of the bonds, so a formally empty shell has one too.", "What a shell has below the lowest energy that is counted, as in the 2s bands of N, O and F, is left out, so its count can be short.", "Energies are from the Fermi level, and states are counted down to −12 eV, or −17 for Cs 5p. A shell may have gaps between its marks, so its centre is a mean and needn't be a level. Weight in a distant band can pull a mark far out, and the centre too.", "Densities of states are of both spins, and are converged to about 5%, except beside narrow peaks and in dips. Those at the Fermi level are averaged over about 0.1 eV, so beside a steep edge they take in its tail.", "The empty d shell of Cs isn't projected on, though those of Ca, Sr and Ba are. So the other atoms' figures take in part of that weight, and can read up to about a fifth higher than they would beside one of those three.", "The rest of the states lies in shells that aren't named, such as most elements' outer s, or in no orbital, as between the atoms. Most metals' empty p shells aren't projected on, so their neighbours' counts and shares take in part of that weight.", "The empty d shell of Ca is projected on for the shares, and not for the counts.", "The d shell of Ca is wide enough to take in part of the neighbours' states, so its weight at the Fermi level can be too high.", "These states are calculated without spin–orbit coupling, which would split Cs 5p.", "The remaining notes are on the crystal's structure and ground state.", "r²SCAN can give a metal moments that are too large, or that the real one lacks, and can choose the wrong order."], "caution": "The crystal's structure or ground state is in some doubt; see the notes after the results.", "values": {"filled_shells": {"Cs 5p": {"electrons_per_atom": 5.9, "centre_eV": -6.27, "lower_mark_eV": -6.7, "upper_mark_eV": -5.3}, "V 3d": {"electrons_per_atom": 3.0, "centre_eV": -2.68, "lower_mark_eV": -3.1, "upper_mark_eV": -2.3}, "O 2p": {"electrons_per_atom": 4.9, "centre_eV": -1.67, "lower_mark_eV": -2.9, "upper_mark_eV": -0.4}}, "states_at_the_fermi_level_per_eV_per_atom": 0.43, "mean_states_per_eV_per_atom_in_ranges_from_the_fermi_level": {"−1.5 to 0 eV": 0.98, "−0.3 to 0 eV": 0.64, "0 to 0.3 eV": 0.24, "0 to 1.5 eV": 0.049}, "shares_at_the_fermi_level_percent": {"O 2p": 98, "the rest": 2}, "states_at_the_fermi_level_per_eV_per_atom_of_its_element": {"Ca 3d": 0.019, "V 3d": 0.01, "O 2p": 0.74}}, "structure": {"cell": {"a": 10.659, "b": 6.219, "c": 8.23, "beta": 92.26}, "sites": [["Cs", "2a", 0, 0, 0], ["Cs", "4i", 0.3352, 0, 0.7072], ["Ca", "2c", 0, 0, 0.5], ["V", "4i", 0.3282, 0, 0.269], ["O", "4i", 0.1801, 0, 0.3421], ["O", "4i", 0.3183, 0, 0.063], ["O", "8j", 0.0909, 0.2731, 0.6676]], "relaxed_in": "r²SCAN", "starting_structure": "a calculated one from the Alexandria database"}, "ground_state": {"method": "r²SCAN", "program": "our DFT code", "energy_above_hull_meV_per_atom": 63, "magnetic_order": "ferromagnetic", "kind_of_order_is_decided_in_this_method": false}, "notes_on_the_results": {"notes": ["Within 1.5 eV of the Fermi level the density of states, per eV and atom and averaged over about 0.1 eV, is highest (1.62) at −1.30 eV. It stays above half of that from −1.53 to −0.98 eV, which reaches beyond those 1.5 eV. Within 1.5 eV of the Fermi level it is lowest (0.000) at the upper end of that range.", "The remaining notes are on the crystal's structure and ground state.", "The crystal's relaxation began in space group P-3m1 with 14 atoms in the primitive cell, and didn't keep that symmetry.", "The magnetic order is undecided, since the lowest states are too close to rank with confidence.", "The ground state's Fermi level lies about 0.2 eV below a gap of about 3.8 eV, with 1 hole between them for every 14 atoms. The crystal's carriers and moments are those of holes in its anions' p bands. A functional without exact exchange spreads such holes too far, and so can a hybrid on the same symmetric structure. A real crystal would probably trap them, on single anions or in bonds between two, and not be a magnetic metal."]}, "run_times": {"this_property": ["Our DFT code, r²SCAN single point with density of states, 2 runs (28 atoms, 7×7×7 k-mesh, 12×12×12 k-mesh for the density of states, spin-polarised): 5.8 to 6.6 min each on 16 vCPUs (AMD EPYC).", "Of these, the runs added for the analysis of the shells (methods run: r²SCAN) used 1.8 vCPU-hours.", "Of these, the runs added for the analysis of the Fermi level (methods run: r²SCAN) used 92 vCPU-minutes.", "A calculation may also rest on runs that weren't added for it."]}}